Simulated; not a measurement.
{"formula": "Ti3NbV2(PO4)6", "space_group": "R3", "property": "band gap", "method": {"name": "HSE06, without phonons or spin–orbit coupling", "program": "dft", "known_error": "In our tests on seven magnetic oxides of Ti or V, HSE06's gap was 0.9 to 2.2 eV wider than the measured one."}, "notes": ["Whether the gap is direct is judged in the zone of the magnetic cell, which is twice as large as the crystal's primitive cell and folds its bands.", "HSE06 can hold up moments and open a false gap in a compound that is really a metal, as many with one d electron or a mixed valence are.", "The remaining notes are on the crystal's structure and ground state.", "r²SCAN+U can choose the wrong magnetic order, or give one to a crystal that really has none."], "caution": "The crystal's structure or ground state is in some doubt; see the notes after the results.", "structure": {"cell": {"a": 8.713, "c": 20.667}, "sites": [["Ti", "3a", 0, 0, 0], ["Ti", "3a", 0, 0, 0.2133], ["Ti", "3a", 0, 0, 0.4976], ["Nb", "3a", 0, 0, 0.7119], ["V", "3a", 0, 0, 0.3564], ["V", "3a", 0, 0, 0.8581], ["P", "9b", -0.0004, 0.7029, 0.6033], ["P", "9b", 0.0008, 0.294, 0.1062], ["O", "9b", 0.01, 0.8166, 0.6639], ["O", "9b", -0.001, 0.2002, 0.1679], ["O", "9b", 0.0215, 0.8327, 0.2816], ["O", "9b", 0.0126, 0.18, 0.7786], ["O", "9b", 0.1417, 0.4616, 0.7121], ["O", "9b", 0.1397, 0.6744, 0.2106], ["O", "9b", 0.1647, 0.6834, 0.5987], ["O", "9b", 0.1633, 0.4808, 0.0984]], "relaxed_in": "r²SCAN+U (U = 1.4 eV on Ti and 1 eV on V)", "starting_structure": "a calculated one from the Materials Project"}, "values": {"band_gap_eV": 1.28, "gap_type": "direct", "least_direct_gap_eV": 1.28, "sizes_of_the_largest_moments_within_atomic_spheres_μB": {"V": 2.34, "Ti": 0.7}}, "ground_state": {"method": "r²SCAN+U", "program": "dft", "energy_above_hull_meV_per_atom": 23, "band_gap_eV": 0.63, "magnetic_order": "antiferromagnetic", "kind_of_order_is_decided_in_this_method": false}, "notes_on_the_results": {"notes": ["The remaining notes are on the crystal's structure and ground state.", "The magnetic order is undecided, since the states that were compared may fill their orbitals differently.", "The pattern of the opposed spins is in doubt, since the order that was lowest in rougher runs seems to lack a change of structure by which the ground state gained.", "Against the structure on which the magnetic orders were first compared, the lowest one's relaxation shifts atoms by up to 0.13 Å."]}, "run_times": {"this_property": ["HSE06 single point with band energies (72 atoms, 4 k-points, bands at 5 k-points, spin-polarised): 3.8 min on 32 vCPUs (AMD EPYC)."]}}